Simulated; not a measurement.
{"formula": "BiPaSe4", "space_group": "P2/m", "property": "Bader charges", "method": {"name": "r²SCAN+rVV10, with Bader's analysis of the density", "program": "our DFT code", "known_error": "In our tests on over 100 crystals, our DFT code's and VASP's mean charges of an element differed by 0.01 e in the median, and by about 0.3 e at most, in perchlorates, where our DFT code's match a calculation with all the electrons."}, "notes": ["Sites are numbered by element in the order of the structure's list, and are given only where an element's atoms differ by 0.05 e or more.", "A Bader charge is not an oxidation state: in a salt it's usually smaller, and in an alloy it also counts how the atoms share the space.", "Our own script averages the atoms' charges, and gives any maximum of the density on a bond between two like atoms of a non-metal or metalloid to those atoms.", "The values leave out spin–orbit coupling.", "The remaining notes are on the crystal's structure and ground state.", "Few compounds of Pa have been made, so a missing competing phase is likelier than usual.", "Without spin–orbit coupling, the gap in r²SCAN+rVV10 of a compound of Pb, Bi or Po can be far wider than the real one, as it is in PbTe and Bi₂Te₃.", "With spin–orbit coupling a gap in r²SCAN+rVV10 is usually too narrow, so it needn't be nearer the real one than the gap without."], "values": {"mean_charges_e": {"Bi": 1.17, "Pa": 2.15, "Se": -0.83}, "charges_of_unlike_sites_e": {"Se1": -0.87, "Se2": -0.79}, "mean_basin_volumes_Å3": {"Bi": 24.0, "Pa": 20.2, "Se": 34.8}}, "structure": {"cell": {"a": 6.153, "b": 4.171, "c": 7.151, "beta": 89.79}, "sites": [["Bi", "1a", 0, 0, 0], ["Pa", "1f", 0, 0.5, 0.5], ["Se", "2m", 0.2503, 0, 0.6502], ["Se", "2n", 0.2558, 0.5, 0.1852]], "relaxed_in": "r²SCAN+rVV10", "starting_structure": "a calculated one from the Alexandria database"}, "ground_state": {"method": "r²SCAN+rVV10", "program": "our DFT code", "energy_above_hull_meV_per_atom": 9, "magnetic_order": "none"}, "run_times": {"this_property": ["Our DFT code, r²SCAN+rVV10 single point with Bader charges (6 atoms, 210 k-points): 63 s on 4 vCPUs (Intel Xeon)."]}}